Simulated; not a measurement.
{"step": "MoF6* → MoF5* + F*", "covered_by": "CH3*, 4 in the cell, or 3.6 a nm²", "face": "Mo(110)", "about": "Part of a network of reactions for the thermal atomic layer deposition of Mo on itself. The slab was cut from the crystal at rev-vdW-DF2's lattice (a = 3.149 Å), and is 6.7 Å thick, with its lowest 50% of atoms held. In rev-vdW-DF2's tests of this slab with Cl, CO and an adatom, a finer k-mesh than the energies' moved an energy of adsorption by up to 0.03 eV (1.5%), a wider cell (where the site was the same) by 0.02 eV (0.8%), and more held layers by 0.02 eV (0.9%), where the percentages are of those energies' mean size. ", "method": "Plane-wave PAW DFT in our DFT code. rev-vdW-DF2 made the structures and vibrations, from starts that learned potentials proposed, and r²SCAN+rVV10, optB88-vdW and RPBE are single points on those structures. optB88-vdW is close kin to rev-vdW-DF2, so their agreement shows little. RPBE has no dispersion, so it binds large fragments too weakly, to the slab and to each other. A star marks what is adsorbed. Energies are electronic, with no zero-point energy unless they say so. PET-MAD ran with D3 dispersion. The slab is Mo64, with its lowest 32 atoms held, in a cell of 1.12 nm² by 25 Å, with a dipole correction. Its k-mesh is 2×2 shifted for structures and 3×3 for energies, which are extrapolated from a Gaussian smearing of 0.2 eV. Each energy had a search for lower electronic states. rev-vdW-DF2's also tested for a magnet, and the other methods have spin only where it found one. In a bond or a structure the slab's atoms are marked (s) and the layer's (l), and z is from the slab's highest atom under the layer alone. Atoms count as bonded within 1.22 times the sum of their covalent radii plus 0.1 Å, and hollows of different stacking aren't told apart. Wavenumbers are with the slab held still, so by the reduced mass the stretch of a bond to one of its atoms is too low, by up to about half where that atom is much the lighter. The layer is held still too, so the stretch of a heavy atom's bond to one of its light atoms can be several times too low. The layer's copies are spectators, and whatever the equation names is added to them. Every structure has that same count, which stay whole on the slab but are arranged anew, and its energy is taken against the layer alone, as its own search arranged it, which needn't be the lowest way. What is added can squeeze the spectators into the rest of a small cell, which can cost more than on a wide face at this coverage. Only a metal atom that is added, bare or in a complex, may bond to spectators, and not if one of its ligands is their like. Any other bond to one counts as another species, and so as another step. Whether such a layer would form, or last at a process's temperature, isn't tested here. Each reactant and product is at its lowest found, in a cell of its own with the whole layer. But MoF6* was sought by landing the free molecule, so a lower form may lie behind a barrier. A path may pass through such a form, and the values still count from the given one.", "the_layer_alone_in_rev-vdW-DF2": {"copies_by_their_bonds": {"C to 3 Mo": 4}}, "search": "The learned potential PET-MAD began 18 scans and 40 guesses with the bonds half made, tried tops in 112 further arrangements of the spectators, and refined the lowest. DFT tried 3 of its lowest paths, and a lower one may exist. Moves between sites, of the spectators too, are taken to be faster than the step.", "known_errors": ["Against 15 barriers of small molecules on Ru, Rh, Ir and NiAl, derived from measurements (three are those of functionals that match molecular beams, one of them RPBE), the mean absolute error was 0.41 eV (46% of the mean size) in rev-vdW-DF2, 0.50 (55%) in r²SCAN+rVV10, 0.35 (39%) in optB88-vdW and 0.16 (18%) in RPBE. On average rev-vdW-DF2 put the 7 from the gas 0.56 eV (77%) too low, the 5 splittings on the surface 0.29 eV (31%) too low and the 3 recombinations 0.28 eV (22%) too high. In rev-vdW-DF2, 29 differences between them of over 0.2 eV (0.87 on average) were 58% off, and 86% had the right sign. So rev-vdW-DF2 missed our pass mark (0.2 eV and 25%, with differences under 50% off and 85% right in sign). RPBE met it. Trends between faces are barely tested. No measured case had a halogen, a precursor or a large ligand, or was on Mo or a silicide.", "In all 26 whole reactions that were checked against tabulated enthalpies (of metal halides, carbonyls and RuO₄), all four methods put the way from the gaseous precursor to the film too far uphill, by a mean 1.6 to 1.9 eV a molecule (47% to 57% of the mean size). Their spread doesn't show this error, and how it's shared among the steps is unknown.", "That check is of clean faces. Among spectators only two values were checked, water's binding among O on Ru and CO's barrier to burning among O on Rh (with 0.44 of a layer, against the measured 0.5), and the mean absolute error was 0.18 eV (20% of the mean size) in rev-vdW-DF2, 0.33 (37%) in r²SCAN+rVV10, 0.18 (21%) in optB88-vdW and 0.27 (30%) in RPBE. These are too few for a pass.", "A lower arrangement may exist. A fragment that is no step's reactant has seldom had such a start.", "Of 161 random states and tops on covered faces, a search twice as long from another seed found one lower by over 0.1 eV for 29 (18%), by 1.12 eV at most, and only a higher one for 25. It found one for 1 of the 2 that had none.", "In 14 random cases with no spin in the narrower cells, VASP's r²SCAN+rVV10 gave the saddles' heights over their two ends within 0.008 eV of this program's on average (1.0% of their mean size), and 0.04 eV at worst."], "outcome": "The top is a saddle that was converged on DFT's forces, with a negative curvature along its mode. DFT relaxations from its two sides gave the structures before and after it. Those could stop at 0.05 eV/Å, so either may be a shelf and no true minimum. The saddle's mode hardly changes the reacting Mo–F distance, so it's mainly another motion, such as a turn, a slide or an approach to the slab.", "top_above_the_reactants_eV": {"covered": {"r²SCAN+rVV10": 0.55, "RPBE": 0.53}, "clean": {"r²SCAN+rVV10": 0.56, "optB88-vdW": 0.61, "RPBE": 0.3}}, "top_above_the_free_molecule_eV": {"covered": {"r²SCAN+rVV10": -3.07, "optB88-vdW": -2.47, "RPBE": -1.18, "signs": "agree"}, "clean": {"r²SCAN+rVV10": -2.82, "optB88-vdW": -2.2, "RPBE": -1.16}}, "rise_of_the_top_from_the_clean_face_eV": {"r²SCAN+rVV10": -0.25, "optB88-vdW": -0.27, "RPBE": -0.02, "signs": "too near zero to tell"}, "rates": {"about": "By transition-state theory, at kT/h over the highest in free energy of the top and the two sides, with no tunnelling, diffusion or count of equivalent paths. Where two fragments meet, a constant is per site, and is to be multiplied by both coverages. The adsorbate's atoms vibrate harmonically on a rigid slab, with imaginary modes and those under 50 cm⁻¹ raised to that, which understates the entropy of what is loosely bound. They leave out the layer's own vibrations and the entropy of its arrangements. The products apart have no energy here, so no rise to them is counted.", "°C": [200, 300, 400], "forward": {"rev-vdW-DF2_zero_point_change_to_the_top_eV": -0.01, "rev-vdW-DF2_prefactor_over_the_top_at_300_°C_per_s": "4.4e+12", "log10_rate_constant_per_s": {"rev-vdW-DF2": [6.5, 7.6, 8.4], "r²SCAN+rVV10": [6.9, 7.9, 8.6], "optB88-vdW": [6.6, 7.6, 8.4], "RPBE": [7.1, 8.1, 8.8], "range": [0.6, 0.5, 0.4], "range_without_RPBE": [0.4, 0.3, 0.2]}}, "from_the_gas": {"about": "Of an ideal gas that is trapped at every collision, and then either leaves or takes this step, on 15 sites a nm². It assumes a free way to where the path begins, which may be a ready hole in the layer, so the real chance may be orders of magnitude lower.", "collisions_per_site_and_s_at_10_Pa": [5600.0, 5100.0, 4700.0], "log10_chance_per_collision_if_the_way_in_is_free": {"rev-vdW-DF2": [0.0, 0.0, 0.0], "r²SCAN+rVV10": [0.0, 0.0, 0.0], "optB88-vdW": [0.0, 0.0, 0.0], "RPBE": [0.0, 0.0, 0.0], "range": [0.0, 0.0, 0.0], "range_without_RPBE": [0.0, 0.0, 0.0]}}}, "in_rev-vdW-DF2": {"apart": {"MoF6*": "F to 1 Mo (×3)"}, "along_the_path": {"before": {"eV_against_the_top_on_the_structures_mesh": -0.42, "parting_Mo1–F6_Å": 2.14, "bonded": "F to 1 Mo (×2); F to 2 Mo"}, "top": {"eV_against_the_top_on_the_structures_mesh": 0.0, "parting_Mo1–F6_Å": 3.58, "bonded": "F to 1 Mo (×2); F to 2 Mo"}, "after": {"eV_against_the_top_on_the_structures_mesh": -1.47, "parting_Mo1–F6_Å": 3.9, "bonded": "Mo to 3 Mo; F to 3 Mo (×2); F to 1 Mo"}}, "at_the_top": {"bonds_to_the_slab_Å": {"F2–Mo(s)": [2.24], "F5–Mo(s)": [2.1], "F6–Mo(s)": [2.11, 2.2]}, "own_bonds_Å": {"Mo1–F2": 1.94, "Mo1–F3": 1.85, "Mo1–F4": 1.91, "Mo1–F5": 2.1, "Mo1–F7": 1.87}, "bader_charge_e": -1.59, "bader_charges_e": {"Mo1": 2.35, "F2": -0.69, "F3": -0.57, "F4": -0.63, "F5": -0.73, "F6": -0.71, "F7": -0.62}, "work_function_eV": {"the_layer_alone": 3.9, "with_it": 4.93}, "moment_of_the_cell_μB": 1.93, "wavenumbers_cm-1": "25i 34 44 63 86 92 121 133 147 173 179 192 226 251 306 380 417 504 603 637 675", "to_the_nearest_spectators_Å": ["F7–H(l) 2.27", "F6–H(l) 2.33", "F2–H(l) 2.87"], "structure_Å": "Mo1 0.00 0.00 3.43; F2 1.41 -0.49 2.18; F3 -0.53 -1.36 4.56; F4 1.38 0.82 4.47; F5 -1.44 -0.84 2.15; F6 0.75 -3.02 1.67; F7 -1.07 1.53 3.55; Mo(s) 1.15 -0.39 -0.04; Mo(s) -1.70 -0.40 0.11; Mo(s) -0.71 -3.10 0.03; Mo(s) 2.04 -3.09 0.00; H(l) -2.28 2.80 2.11; H(l) -1.44 -3.57 2.27; H(l) 4.27 -0.74 2.32"}}, "notes": ["On the clean face, the saddle's mode hardly changes the reacting Mo–F distance, so it's mainly another motion, such as a turn, a slide or an approach to the slab.", "Past the top further bonds part, to give MoF4* + 2 F*, so the path doesn't end at the equation's products."], "doubts": ["The barrier to getting through the layer from the gas has no estimate here, and may be what limits this step.", "Some of these results are doubtful; see the notes after them."], "notes_on_the_results": {"doubts": ["On PET-MAD 6 of 56 starts of MoF6* broke up, so it may split where it reaches the slab, as most of those starts put it in a ready hole in the layer. Its state is only the lowest that stayed whole."]}, "run_times": ["a search for a fragment's layers with the learned potential PET-MAD (128 atoms): 2,259 s on 16 vCPUs (AMD EPYC).", "anneals by molecular dynamics, and relaxations with a learned potential, and not DFT (80 atoms): 125 s on one shared H100.", "relaxations with a learned potential, and not DFT (80 atoms): 1 s on one shared H100.", "rev-vdW-DF2 relaxation of a slab in our DFT code, 5 runs (80 atoms): 47 to 92 s each on 16 vCPUs (AMD EPYC).", "rev-vdW-DF2 single point on a slab in our DFT code, with a search for lower electronic states, 3 runs (80 to 87 atoms): 36 to 384 s each on 16 vCPUs (AMD EPYC, Intel Xeon).", "a search for a fragment's poses with the learned potential PET-MAD (71 atoms): 204 s on 16 vCPUs (AMD EPYC).", "a search for a step's saddles with the learned potential PET-MAD, 2 runs (71 to 87 atoms): 1,930 to 3,127 s each on 16 vCPUs (AMD EPYC, Intel Xeon).", "a search for a fragment's poses among spectators with the learned potential PET-MAD (87 atoms): 248 s on 16 vCPUs (AMD EPYC).", "rev-vdW-DF2 search for a saddle and its ends in our DFT code, with the learned potential PET-MAD choosing the steps (87 atoms): 16,377 s on 16 vCPUs (Intel Xeon).", "r²SCAN+rVV10 single point on a slab in our DFT code, with a search for lower electronic states, 2 runs (80 to 87 atoms): 126 to 441 s each on 16 vCPUs (AMD EPYC).", "optB88-vdW single point on a slab in our DFT code, with a search for lower electronic states, 2 runs (80 to 87 atoms): 44 to 890 s each on 16 vCPUs (AMD EPYC, Intel Xeon).", "RPBE single point on a slab in our DFT code, with a search for lower electronic states, 2 runs (80 to 87 atoms): 36 to 380 s each on 16 vCPUs (AMD EPYC, Intel Xeon).", "rev-vdW-DF2 force constants of an adsorbate by finite differences in our DFT code, 2 runs (87 atoms): 832 to 1,023 s each on 16 vCPUs (Intel Xeon)."]}